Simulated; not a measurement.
{"material": "GaN with Sr on 8.33% of the cation sites and Ti on 8.33% of the cation sites, stress-free", "wanted": "its permittivity, stiffness and piezoelectric constants", "series": ["GaN with 4 X on cation sites and 4 Ti on cation sites, in a cell of 48 formula units, stress-free: the element X changes", "GaN with n Sr on cation sites and n Ti on cation sites, in a cell of 48 formula units, stress-free: the number n changes", "GaN with 4 Sr on cation sites and 4 X on cation sites, in a cell of 48 formula units, stress-free: the element X changes"], "method": "Plane-wave PAW DFT in our DFT code, at 0 K, in a neutral periodic cell of 48 formula units, Ga40Sr4Ti4N48, with a smooth cutoff centred at 570 eV (510 in HSE06). Structures were searched with the learned potential PET-MAD, and relaxed on the forces of r²SCAN+rVV10. The cations are in one fixed quasi-random arrangement. The cell's a and c are relaxed, and it keeps its hexagonal shape. Values in r²SCAN, PBEsol, LDA and HSE06 are each relaxed again in that functional, on its own lattice. Gaps are between the last filled and the first empty level on four k-points that include Γ, after a search for lower electronic states. Optical permittivities and Born charges are by perturbation theory, on k-points that our DFT code refines. The ions' harmonic response, the stiffness and the Berry phases are by finite differences on a shifted 2×2×2 k-mesh, and in HSE06 on those four points.", "definitions": "Permittivities are relative and at fixed strain, stiffnesses are at fixed field, and piezoelectric constants are the proper ones. All are those of one domain, with no part from moving walls, hopping defects or a change of phase. Axis 3 is c, from a cation to the anion that it bonds along c, and the tensors are averaged about it. d33f = e33/C33 and e31f = e31 − e33·C13/C33 are a clamped film's, kt² = e33²/(e33² + ε₀·ε33·C33), and the sound speed is the longitudinal one at open circuit. The effective polar frequency is that at which one vibration with all the Born charges' strength would give the ions' part of the permittivity. The shifts are means along axis 3, for a field or a strain along it, and linearity is tested only there. Coordinations are Hoppe's effective ones.", "known_errors": ["Mean errors of r²SCAN+rVV10 against measurements at room temperature, with marks that were set beforehand: undoped wurtzites' stiffness, 5% on 15 values (mark 10%); undoped wurtzites' piezoelectric constants, 17% on 6 values (mark 20%); undoped wurtzites' static permittivity, 8% on 5 values (mark 15%); d33 in wurtzite alloys other than AlScN, 57% on 4 values (mark 30%), which misses; their gain in d33, 37% on 6 changes with doping (mark 50%); wurtzites' optical permittivity, 12% on 11 values (mark 10%) and 37% on 5 changes with doping (mark 50%), which misses.", "For GaN alone, the sizes were off by these amounts: static permittivity +0 to +1% (2 values); stiffness −2 to +5% (5 values); optical permittivity +1% (1 value).", "Most alloys' measured values are films' or resonators', and laboratories differ by up to about half, so that error may not all be the method's. Strained films, GaN's piezoelectric constants and hosts other than AlN, GaN and ZnO weren't checked against measurements.", "Against denser k-meshes, in three alloys, the semilocal permittivities, stiffnesses and e33 moved by 0.2% at most, and the shears' e by under 2%.", "In 8 polar cells VASP, along our DFT code's patterns of shifts, differed on average by 12.6% in the ions' part of ε33, 1.2% in e33 and 0.3% in C33.", "In 12 nitride alloys, the standard deviation between two or three quasi-random arrangements was 0 to 8% in e33, 1 to 12% in d33f and 0 to 5% in ε33."], "phases": {"wurtzite": {"static_permittivity_33": {"r²SCAN+rVV10": 13.18, "r²SCAN": 13.36, "PBEsol": 14.12, "LDA": 13.56, "HSE06": 12.93}, "static_permittivity_11": {"r²SCAN+rVV10": 11.1, "r²SCAN": 11.18, "PBEsol": 11.83, "LDA": 11.44, "HSE06": 10.71}, "optical_permittivity_33": {"r²SCAN+rVV10": 6.16, "r²SCAN": 6.14, "PBEsol": 6.77, "LDA": 6.61, "HSE06": 5.66}, "optical_permittivity_11": {"r²SCAN+rVV10": 5.91, "r²SCAN": 5.89, "PBEsol": 6.48, "LDA": 6.33, "HSE06": 5.46}, "e33_C_per_m2": {"r²SCAN+rVV10": 0.84, "r²SCAN": 0.78, "PBEsol": 0.84, "LDA": 0.91, "HSE06": 0.82}, "e31_C_per_m2": {"r²SCAN+rVV10": -0.34, "r²SCAN": -0.3, "PBEsol": -0.34, "LDA": -0.38, "HSE06": -0.29}, "e15_C_per_m2": {"r²SCAN+rVV10": -0.32, "r²SCAN": -0.29, "PBEsol": -0.3, "LDA": -0.34, "HSE06": -0.29}, "d33_pm_per_V": {"r²SCAN+rVV10": 4.0, "r²SCAN": 3.6, "PBEsol": 4.2, "LDA": 4.3, "HSE06": 3.7}, "d31_pm_per_V": {"r²SCAN+rVV10": -1.8, "r²SCAN": -1.6, "PBEsol": -1.9, "LDA": -2.0, "HSE06": -1.6}, "d15_pm_per_V": {"r²SCAN+rVV10": -4.1, "r²SCAN": -3.7, "PBEsol": -4.2, "LDA": -4.4, "HSE06": -3.6}, "d33f_pm_per_V": {"r²SCAN+rVV10": 2.73, "r²SCAN": 2.57, "PBEsol": 2.91, "LDA": 2.93, "HSE06": 2.64}, "e31f_C_per_m2": {"r²SCAN+rVV10": -0.63, "r²SCAN": -0.56, "PBEsol": -0.63, "LDA": -0.7, "HSE06": -0.56}, "thickness_coupling_kt2_percent": {"r²SCAN+rVV10": 1.9, "r²SCAN": 1.7, "PBEsol": 1.9, "LDA": 2.2, "HSE06": 1.8}, "C33_GPa": {"r²SCAN+rVV10": 309, "r²SCAN": 305, "PBEsol": 291, "LDA": 310, "HSE06": 309}, "C11_GPa": {"r²SCAN+rVV10": 292, "r²SCAN": 289, "PBEsol": 276, "LDA": 294, "HSE06": 296}, "C12_GPa": {"r²SCAN+rVV10": 131, "r²SCAN": 127, "PBEsol": 124, "LDA": 134, "HSE06": 128}, "C13_GPa": {"r²SCAN+rVV10": 106, "r²SCAN": 102, "PBEsol": 100, "LDA": 109, "HSE06": 104}, "C44_GPa": {"r²SCAN+rVV10": 78, "r²SCAN": 78, "PBEsol": 73, "LDA": 76, "HSE06": 81}, "sound_speed_along_c_km_per_s": {"r²SCAN+rVV10": 7.39, "r²SCAN": 7.36, "PBEsol": 7.18, "LDA": 7.32, "HSE06": 7.41}, "gap_eV": {"r²SCAN+rVV10": 1.86, "r²SCAN": 1.86, "PBEsol": 1.47, "LDA": 1.57, "HSE06": 2.78}, "lattice_constants_A": {"r²SCAN+rVV10": [3.253, 5.237], "r²SCAN": [3.261, 5.249], "PBEsol": [3.256, 5.241], "LDA": [3.226, 5.194], "HSE06": [3.26, 5.241]}, "what_explains_them_in_r²SCAN+rVV10": {"c_over_a": 1.61, "mean_u": 0.3798, "least_and_most_buckling_of_a_column_A": [0.34, 0.73], "volume_per_cation_site_A3": 23.99, "density_g_per_cm3": 5.772, "by_element": {"Ga": {"coordination": 3.9, "bond_A": 1.952, "bader_charge_e": 1.65, "born_charge_11_33_e": [2.69, 2.82], "shift_against_N_pm_per_MV_per_cm": 0.3, "shift_against_N_pm_per_percent_of_strain": 0.71}, "Sr": {"coordination": 4.0, "bond_A": 2.384, "bader_charge_e": 1.45, "born_charge_11_33_e": [2.32, 2.56], "shift_against_N_pm_per_MV_per_cm": 0.27, "shift_against_N_pm_per_percent_of_strain": 2.65}, "Ti": {"coordination": 4.0, "bond_A": 1.951, "bader_charge_e": 2.05, "born_charge_11_33_e": [3.6, 4.12], "shift_against_N_pm_per_MV_per_cm": 0.38, "shift_against_N_pm_per_percent_of_strain": 1.37}, "N": {"coordination": 3.7, "bond_A": 1.955, "bader_charge_e": -1.66, "born_charge_11_33_e": [-2.74, -2.9]}}, "largest_shear_stress_that_the_held_shape_leaves_GPa": 0.4, "effective_polar_frequency_11_33_per_cm": [512, 468], "ions'_part_of_the_permittivity_33": {"linear": 7.02, "between fields of ±1 MV/cm": 7.03}, "with_the_ions_clamped": {"e33_C_per_m2": -0.89, "C33_GPa": 403}, "ions'_part_of_e33_C_per_m2": {"linear": 1.73, "between strains of ±0.5%": 1.73}}}}, "changes": {"from": "GaN, stress-free", "the wurtzite phase's static permittivity along c": {"r²SCAN+rVV10": 2.64, "r²SCAN": 2.73, "PBEsol": 2.93, "LDA": 2.86, "HSE06": 2.65, "methods_agree_on_the_sign": "yes"}, "the wurtzite phase's e33, in C/m²": {"r²SCAN+rVV10": 0.05, "r²SCAN": 0.05, "PBEsol": 0.09, "LDA": 0.1, "HSE06": 0.05, "methods_agree_on_the_sign": "yes"}, "the wurtzite phase's d33 with its plane clamped, in pm/V": {"r²SCAN+rVV10": 0.77, "r²SCAN": 0.75, "PBEsol": 0.95, "LDA": 0.95, "HSE06": 0.72, "methods_agree_on_the_sign": "yes"}, "the wurtzite phase's thickness coupling kt², in %": {"r²SCAN+rVV10": 0.3, "r²SCAN": 0.3, "PBEsol": 0.4, "LDA": 0.5, "HSE06": 0.2, "methods_agree_on_the_sign": "yes"}, "the wurtzite phase's C33, in GPa": {"r²SCAN+rVV10": -95, "r²SCAN": -94, "PBEsol": -91, "LDA": -99, "HSE06": -92, "methods_agree_on_the_sign": "yes"}}, "r²SCAN+rVV10_structure_of_the_wurtzite_phase": {"cell_A": [[9.758, 0.0, 0.0], [0.0, 11.268, 0.0], [0.0, 0.0, 10.474]], "fractional_positions": {"Ga": "0.9995 0.9991 0.0000; 0.1643 0.2476 0.9950; 0.0004 0.1648 0.2486; 0.1577 0.4074 0.2534; 0.9980 0.9989 0.5012; 0.1633 0.2555 0.4996; 0.9968 0.1669 0.7477; 0.1624 0.4104 0.7437; 0.0053 0.5009 0.9958; 0.1584 0.7540 0.0115; 0.9968 0.6659 0.2573; 0.1602 0.9205 0.2513; 0.9962 0.5018 0.5053; 0.1575 0.7526 0.4990; 0.9989 0.6681 0.7480; 0.1577 0.9163 0.7567; 0.3300 0.9938 0.9971; 0.4998 0.2586 0.0045; 0.3314 0.1723 0.2417; 0.5038 0.4094 0.2544; 0.5008 0.2503 0.4925; 0.3320 0.1561 0.7555; 0.3268 0.4942 0.0229; 0.5034 0.7456 0.0100; 0.5064 0.9228 0.2568; 0.5069 0.7500 0.4970; 0.4986 0.9109 0.7500; 0.8320 0.2587 0.9915; 0.6684 0.1634 0.2559; 0.6714 0.9968 0.5053; 0.8360 0.2473 0.4986; 0.6666 0.1669 0.7383; 0.8382 0.4195 0.7494; 0.6681 0.5022 0.0012; 0.8406 0.7478 0.9965; 0.8343 0.9208 0.2579; 0.6767 0.5024 0.4999; 0.8376 0.7529 0.5036; 0.6766 0.6716 0.7461; 0.8425 0.9138 0.7480", "Sr": "0.3328 0.0139 0.5000; 0.5027 0.4037 0.7484; 0.3318 0.6654 0.7726; 0.6644 0.0096 0.9827", "Ti": "0.3290 0.6678 0.2313; 0.3268 0.4975 0.4780; 0.8369 0.4147 0.2471; 0.6729 0.6686 0.2512", "N": "0.9960 0.0025 0.1873; 0.1607 0.2494 0.1810; 0.0012 0.1661 0.4364; 0.1494 0.4183 0.4355; 0.9998 0.0056 0.6878; 0.1656 0.2447 0.6892; 0.9953 0.1674 0.9369; 0.1704 0.4159 0.9374; 0.9992 0.4998 0.1875; 0.1571 0.7510 0.1990; 0.9944 0.6619 0.4406; 0.1394 0.9059 0.4284; 0.0025 0.4994 0.6913; 0.1433 0.7620 0.6807; 0.0063 0.6629 0.9396; 0.1621 0.9149 0.9482; 0.3336 0.9999 0.1932; 0.5063 0.2473 0.1905; 0.3292 0.2123 0.4164; 0.5126 0.4213 0.4424; 0.3268 0.9911 0.7235; 0.4928 0.2084 0.6667; 0.3358 0.1681 0.9451; 0.4948 0.4277 0.9778; 0.3286 0.4930 0.2166; 0.5078 0.7500 0.2006; 0.3320 0.6707 0.4275; 0.5255 0.9051 0.4350; 0.3046 0.4872 0.6468; 0.5250 0.7555 0.6766; 0.3281 0.6628 0.0122; 0.4716 0.8914 0.9332; 0.6715 0.0013 0.2082; 0.8331 0.2525 0.1866; 0.6707 0.1663 0.4411; 0.8370 0.4137 0.4302; 0.6730 0.9970 0.6985; 0.8350 0.2545 0.6840; 0.6623 0.2136 0.9159; 0.8377 0.4252 0.9403; 0.6724 0.5013 0.1958; 0.8348 0.7508 0.1903; 0.6762 0.6649 0.4311; 0.8353 0.9162 0.4446; 0.6962 0.5142 0.6790; 0.8387 0.7513 0.6881; 0.6689 0.6664 0.9418; 0.8616 0.9008 0.9293"}}, "run_times": ["one phase's search with PET-MAD, and its r²SCAN+rVV10 relaxations in our DFT code, 2 runs (96 atoms): 173 to 313 s each on 8 vCPUs (Intel Xeon).", "r²SCAN+rVV10 relaxations and responses to fields and strains, for 1 phase, in our DFT code (96 atoms): 3,000 s on 16 vCPUs (AMD EPYC).", "the phases relaxed again in r²SCAN, in our DFT code, with steps from PET-MAD (96 atoms): 101 s on 8 vCPUs (Intel Xeon).", "r²SCAN relaxations and responses to fields and strains, for 1 phase, in our DFT code (96 atoms): 10,773 s on 16 vCPUs (Intel Xeon).", "the phases relaxed again in PBEsol, in our DFT code, with steps from PET-MAD (96 atoms): 64 s on 8 vCPUs (Intel Xeon).", "PBEsol relaxations and responses to fields and strains, for 1 phase, in our DFT code (96 atoms): 2,341 s on 16 vCPUs (Intel Xeon).", "the phases relaxed again in LDA, in our DFT code, with steps from PET-MAD (96 atoms): 37 s on 8 vCPUs (AMD EPYC).", "LDA relaxations and responses to fields and strains, for 1 phase, in our DFT code (96 atoms): 1,459 s on 16 vCPUs (AMD EPYC).", "HSE06 relaxations and responses to fields and strains, for 1 phase, in our DFT code (96 atoms): 8,530 s on 16 vCPUs (AMD EPYC)."]}